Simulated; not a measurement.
{"formula": "C12H11FO4S", "space_group": "P-1", "property": "relaxed structure and formation energy", "method": {"name": "r²SCAN+rVV10", "program": "dft", "known_error": "On molecular and organic crystals with hydrogen in our tests, none with a Hubbard U, it put 14 formation energies 0.1 eV per atom below their measured enthalpies, and made volumes 5% too small, on average. Its competing phases and elements may have used any of our builds. Put on one zero, their energies agreed within 0.13 meV per atom in nine of ten, but about one magnetic run in fifty ended in another state."}, "notes": ["The hull is built from a list of measured and predicted phases of these elements, in the same method. Most of those were relaxed by a learned potential and then loosely by DFT, which in a few left the potential's cell as it was.", "The formation energy leaves out zero-point energy, which matters with so much hydrogen.", "The cohesive energy is relative to free atoms, and not to free molecules.", "An organic compound can lie far above the hull and still keep, since its bonds change only over high barriers.", "The groups are judged by their atoms' distances, and leave out bonds to metals.", "A label such as C1 counts that element's sites, in the structure's order.", "The formation energy is relative to graphite, H₂ molecules, O₂ molecules, orthorhombic S₈ and F₂ molecules.", "Our list of phases has no other structure of this formula, so none was compared.", "In a crystal of molecules, the gap in r²SCAN+rVV10 was typically 35 to 45% narrower than by G₀W₀ in our tests."], "structure": {"cell": {"a": 7.888, "b": 8.302, "c": 10.321, "alpha": 75.28, "beta": 80.39, "gamma": 65.34}, "sites": [["C", "2i", 0.0032, 0.1292, 0.2156], ["C", "2i", 0.0156, 0.7052, 0.0188], ["C", "2i", 0.0187, 0.7207, 0.4446], ["C", "2i", 0.0602, 0.2342, 0.1057], ["C", "2i", 0.1377, 0.9205, 0.8041], ["C", "2i", 0.1581, 0.7525, 0.0378], ["C", "2i", 0.2139, 0.8605, 0.9292], ["C", "2i", 0.2361, 0.0272, 0.7231], ["C", "2i", 0.3598, 0.0257, 0.8016], ["C", "2i", 0.4105, 0.3151, 0.7261], ["C", "2i", 0.4835, 0.573, 0.656], ["C", "2i", 0.4955, 0.1118, 0.774], ["H", "2i", 0.0371, 0.6287, 0.3796], ["H", "2i", 0.0388, 0.3758, 0.9002], ["H", "2i", 0.05, 0.6462, 0.5471], ["H", "2i", 0.0658, 0.089, 0.3106], ["H", "2i", 0.105, 0.7988, 0.4081], ["H", "2i", 0.2202, 0.7092, 0.1332], ["H", "2i", 0.4026, 0.6404, 0.7372], ["H", "2i", 0.3897, 0.4013, 0.3733], ["H", "2i", 0.3995, 0.9409, 0.3059], ["H", "2i", 0.3975, 0.6203, 0.571], ["H", "2i", 0.4296, 0.9207, 0.1369], ["O", "2i", 0.2404, 0.9847, 0.4801], ["O", "2i", 0.2475, 0.4087, 0.7083], ["O", "2i", 0.3487, 0.9256, 0.9274], ["O", "2i", 0.4549, 0.6208, 0.2978], ["S", "2i", 0.2242, 0.1279, 0.5518], ["F", "2i", 0.2008, 0.2808, 0.1195]], "relaxed_in": "r²SCAN+rVV10", "before_relaxation": {"source": "a measured one from the Crystallography Open Database", "space_group": "P-1", "cell": {"a": 7.78, "b": 8.561, "c": 10.559, "alpha": 73.83, "beta": 80.18, "gamma": 67.49}, "sites": [["C", "2i", 0.0022, 0.1294, 0.2205], ["C", "2i", 0.0098, 0.7096, 0.0115], ["C", "2i", 0.0096, 0.7295, 0.4509], ["C", "2i", 0.061, 0.2345, 0.1123], ["C", "2i", 0.1372, 0.925, 0.7994], ["C", "2i", 0.1489, 0.7622, 0.0311], ["C", "2i", 0.208, 0.87, 0.9238], ["C", "2i", 0.2387, 0.0327, 0.7192], ["C", "2i", 0.358, 0.0364, 0.7971], ["C", "2i", 0.4129, 0.3202, 0.7292], ["C", "2i", 0.4865, 0.5754, 0.678], ["C", "2i", 0.4967, 0.1239, 0.7711], ["H", "2i", 0.0344, 0.6542, 0.3923], ["H", "2i", 0.0359, 0.3623, 0.9196], ["H", "2i", 0.0375, 0.6607, 0.5388], ["H", "2i", 0.052, 0.0964, 0.3019], ["H", "2i", 0.0861, 0.8, 0.4218], ["H", "2i", 0.2, 0.7268, 0.1124], ["H", "2i", 0.395, 0.6261, 0.7425], ["H", "2i", 0.4076, 0.3901, 0.3299], ["H", "2i", 0.4114, 0.9184, 0.2976], ["H", "2i", 0.4333, 0.6147, 0.5941], ["H", "2i", 0.4389, 0.9081, 0.1494], ["O", "2i", 0.251, 0.9956, 0.4796], ["O", "2i", 0.2537, 0.4053, 0.7056], ["O", "2i", 0.3425, 0.9388, 0.9232], ["O", "2i", 0.455, 0.6126, 0.2807], ["S", "2i", 0.2321, 0.1326, 0.5493], ["F", "2i", 0.1997, 0.2874, 0.1269]]}}, "values": {"formation_energy_eV_per_atom": -0.317, "energy_above_hull_meV_per_atom": 271, "cohesive_energy_eV_per_atom": 4.92, "band_gap_eV": 3.59, "gap_is_direct": false, "least_direct_gap_eV": 3.7, "density_g_per_cm3": 1.51, "volume_Å3_per_atom": 10.22, "magnetic_order": "none", "covalent_groups_of_non_metals_per_formula_unit": {"C12H11FO4S": 1}, "dimensions_of_bonding": 0, "is_polar": false, "nearest_neighbours_Å": {"C–H": 1.08, "C–O": 1.21, "C–C": 1.36, "C–F": 1.36, "O–S": 1.51}, "neighbours": {"C1, C2 and C6": "1 H at 1.08 Å and 2 C at 1.38 to 1.40 Å (C–C–C 116 to 119°)", "C3": "3 H at 1.09 Å and 1 S at 1.80 Å", "C4": "1 F at 1.36 Å and 2 C at 1.38 and 1.39 Å", "C5": "3 C (2 at 1.40 and 1 at 1.44 Å)", "C7 and C9": "1 O at 1.36 to 1.38 Å and 2 C at 1.36 to 1.47 Å", "C8": "2 C at 1.36 and 1.44 Å (107° apart) and 1 S at 1.75 Å", "C10": "2 O at 1.21 and 1.34 Å (124° apart) and 1 C at 1.51 Å", "C11": "3 H at 1.09 Å and 1 O at 1.44 Å", "C12": "2 H at 1.09 and 1.10 Å (107° apart) and 2 C at 1.47 and 1.51 Å (C–C–C 114°)", "H1, H2, H3, H4, H5, H6, H7, H8, H9, H10 and H11": "1 C at 1.08 to 1.10 Å", "O1": "1 S at 1.51 Å", "O2": "1 C at 1.21 Å", "O3 and O4": "2 C at 1.34 to 1.44 Å (107 to 116° apart)", "S": "1 O at 1.51 Å and 2 C at 1.75 and 1.80 Å", "F": "1 C at 1.36 Å"}, "lowest_mixture_of_other_formulas": [{"formula": "C", "share_of_atoms": 0.397}, {"formula": "H2O", "space_group": "R-3", "share_of_atoms": 0.31, "formation_energy_eV_per_atom": -1.067, "structure_is_from": "the Materials Project"}, {"formula": "(H3O)F", "space_group": "Pnma", "share_of_atoms": 0.172, "formation_energy_eV_per_atom": -1.363, "structure_is_from": "the Materials Project"}, {"formula": "CH4", "space_group": "I-43m", "share_of_atoms": 0.086, "formation_energy_eV_per_atom": -0.258, "structure_is_from": "the Materials Project"}, {"formula": "S", "share_of_atoms": 0.035}], "energy_above_that_mixture_meV_per_atom": 271}, "measured": ["Measured at an unlisted temperature: a = 7.780 Å, b = 8.561 Å, c = 10.559 Å, α = 73.83°, β = 80.18° and γ = 67.49° (Choi et al., Acta Crystallographica E, 2009; COD 2223140). The relaxed volume is 4.8% smaller. In the measured cell, the relaxed fractional coordinates put every atom but H within 0.25 Å of its measured place, and every H within 0.49 Å. A measured place of H is often rough, above all where it was found with X-rays, which hardly see H and put it too near the atom that it is bonded to."], "notes_on_the_results": {"notes": ["DFT reaches this structure both by itself and after a learned potential has taken the relaxation's first steps. No distortion of lower symmetry was looked for, except any that an order of spins or orbitals brings, so the crystal may be unstable against one.", "The strongest bonds, judged by their lengths, form separate C₁₂H₁₁O₄SF groups, and the shortest contact between those is H–O at 2.03 Å. Between atoms other than H it is C–O at 3.12 Å.", "No moments survive from a start with parallel spins.", "The band gap is indirect, from the zone-boundary point k = (0.5, 0.5, 0) to the zone-boundary point k = (0, 0.5, 0.5). The least direct gap lies at a point near k = (−0.13, 0.44, 0.4). Here k is in the reciprocal axes of the conventional cell."]}, "run_times": {"relaxation_and_ground_state": ["The learned potential PET-MAD, first guess at the structure, which DFT may not use (58 atoms): 40 s on 4 vCPUs (Intel Xeon).", "r²SCAN+rVV10 single point, 2 runs (58 atoms, 18 k-points, spin-polarised): 8 to 29 s each on 16 vCPUs.", "r²SCAN+rVV10 relaxation, 5 runs (58 atoms): from 18 s (12 k-points, 15 steps) to 83 s (18 k-points, 14 steps) on 16 vCPUs, summing to 4.0 min.", "r²SCAN+rVV10 single point with band energies, 3 runs (58 atoms, 18 k-points): from 47 s (bands at 60 k-points) to 71 s (bands at 88 k-points) on 16 vCPUs (Intel Xeon), summing to 2.8 min.", "Together these used 2.0 vCPU-hours."]}}